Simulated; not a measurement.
{"formula": "MgTi2O5", "space_group": "Cmcm", "property": "relaxed structure and ground state", "method": {"name": "vdW-DF3-opt2", "program": "VASP 6.6.1", "in_general": "The crystal is relaxed with density functional theory in VASP, a plane-wave PAW code, using vdW-DF3-opt2, a nonlocal van der Waals functional, with spin. DFT starts from a learned potential's guess (PET-MAD or PET-OMat) where that lies near the starting structure, and from the starting structure too where the guess goes far. A few collinear magnetic orders are tried wherever a moment survives, and the relaxation keeps the starting symmetry unless such an order lowers it. All this is at 0 K, for perfectly ordered crystals, without zero-point energy, spin–orbit coupling or a Hubbard U. VASP gives the energies, forces and stresses, and our own optimiser moves the atoms and the cell, with the stress corrected for the finite cutoff.", "caveats": ["Real samples have Mg and Ti partly exchanged. This is the fully ordered structure."]}, "structure": {"cell": {"a": 3.733, "b": 9.743, "c": 10.037}, "sites": [["Mg", "4c", 0, 0.1963, 0.25], ["Ti", "8f", 0, 0.1327, 0.567], ["O", "4c", 0, 0.7834, 0.25], ["O", "8f", 0, 0.0465, 0.1132], ["O", "8f", 0, 0.314, 0.0618]], "relaxed_in": "vdW-DF3-opt2", "starting_structure": "a calculated one from the Materials Project", "before_relaxation": {"space_group": "Cmcm", "cell": {"a": 3.741, "b": 9.735, "c": 10.001}, "sites": [["Mg", "4c", 0, 0.1964, 0.25], ["Ti", "8f", 0, 0.1333, 0.5667], ["O", "4c", 0, 0.7832, 0.25], ["O", "8f", 0, 0.0469, 0.1132], ["O", "8f", 0, 0.3134, 0.0621]]}}, "values": {"volume_Å3_per_atom": 11.41, "density_g_per_cm3": 3.64, "formation_energy_eV_per_atom": -3.209, "band_gap_eV": 2.82, "least_direct_gap_eV": 2.85, "magnetic_order": "none"}, "notes_on_the_results": {"notes": ["Relaxed MgTi₂O₅: space group Cmcm, 16 atoms in the primitive cell, 11.41 Å³ per atom, 3.64 g/cm³", "Neighbours: Mg has 6 O (2 at 2.00, 2 at 2.05 and 2 at 2.21 Å). Ti has 6 O at 1.81 to 2.19 Å [TiO₆ octahedron, uneven bonds, angles 77 to 105°]. O1 has 2 Ti at 2.01 Å and 2 Mg at 2.05 Å. O2 has 2 Ti at 1.81 and 1.99 Å and 1 Mg at 2.00 Å. O3 has 3 Ti (2 at 1.94 and 1 at 2.19 Å, the nearest two 149° apart) and 1 Mg at 2.21 Å. The shortest Ti–Ti distance is 2.92 Å, Mg–Ti 3.10 Å and Mg–Mg 3.73 Å.", "Formation energy: −3.209 eV per atom, from hcp Mg (space group P6_3/mmc), ω-Ti (space group P6/mmm; vdW-DF3-opt2 puts this form 12 meV per atom lower than hcp Ti) and O₂ molecules.", "Magnetism: no moments survive from a start with parallel spins.", "Band gap (vdW-DF3-opt2): 2.82 eV, indirect, from Γ to the zone-boundary point k = (0, 1, 0). The least direct gap is 2.85 eV, at Γ. Here k is in the reciprocal axes of the conventional cell."]}, "run_times": {"this_calculation": ["VASP, vdW-DF3-opt2 single point, 2 runs (16 atoms): 74 s (24 k-points, spin-polarised, light settings) and 83 s (108 k-points) on 32 vCPUs.", "The learned potential PET-OMat, finite-difference Hessian to precondition DFT's relaxation (16 atoms): 9 s on 4 vCPUs (Intel Xeon).", "VASP, vdW-DF3-opt2 relaxation (16 atoms, 24 k-points, 3 steps): 2.0 min on 32 vCPUs (AMD EPYC).", "VASP, vdW-DF3-opt2 single point with band energies (16 atoms, 48 k-points, bands at 93 k-points): 2.5 min on 32 vCPUs (Intel Xeon).", "Together these used 3.9 vCPU-hours."]}}